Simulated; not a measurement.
{"series": "Loss of NMe2 from Ge(NMe2)ₙ as a radical, in the gas", "what_changes": "the number of ligands, n", "about": "These values are gathered from the members' own records, and the series may have further members that aren't given here. A pair of members is compared in the methods that have both. The methods disagree on it if two put it in opposite orders, each by more than any stated margin, and it's otherwise too close to tell if one is within that margin. Signs are counted likewise. A percentage is null where the mean size is within the margin. Agreement between methods doesn't show that they're right.", "quantities": [{"quantity": "the reaction's enthalpy at 298 K, in kJ/mol", "methods_and_checks": ["Single points, in Gaussian bases, on PBE0-D3(BJ) structures, with shared vibrational and spin–orbit terms. CCSD(T) is in a triple-zeta basis, with MP2's correction to quadruple zeta. A member may never have been made. The check that follows covers only the members that are marked as within it. On 36 measured main-group bond enthalpies (nearly all to H, halogens or alkyls, and none of them to Ga or In), ωB97M-V is off by a mean of 10 kJ/mol (3.1%), and passes the marks that were set beforehand."], "members": [{"member": "Ge(NMe2)4", "ωB97M-V": 305.3, "PBE0-D3(BJ)": 283.3, "r²SCAN-D4": 257.6, "ωB97M(2)": 313.8, "CCSD(T)": 316.0}, {"member": "Ge(NMe2)3", "ωB97M-V": 98.2, "PBE0-D3(BJ)": 104.1, "r²SCAN-D4": 103.0, "ωB97M(2)": 103.8, "CCSD(T)": 100.3}, {"member": "Ge(NMe2)2", "ωB97M-V": 282.4, "PBE0-D3(BJ)": 272.2, "r²SCAN-D4": 263.9, "ωB97M(2)": 292.4, "CCSD(T)": 287.0}, {"member": "Ge(NMe2)", "ωB97M-V": 300.9, "PBE0-D3(BJ)": 301.0, "r²SCAN-D4": 300.5, "ωB97M(2)": 313.2, "CCSD(T)": 309.0}], "agreement": {"margin": 4.0, "all methods": {"on_each_member's_sign": {"agree": 4, "disagree": 0}, "on_each_pair's_order": {"agree": 4, "disagree": 2}}, "PBE0-D3(BJ) against ωB97M-V": {"on_each_member's_sign": {"agree": 4, "disagree": 0}, "on_each_pair's_order": {"agree": 5, "disagree": 1}, "mean_difference": -6.55, "mean_absolute_difference_as_percent_of_the_mean_size": 3.9, "mean_absolute_difference_in_changes_between_members_as_percent_of_their_mean_size": 14.7}, "r²SCAN-D4 against ωB97M-V": {"on_each_member's_sign": {"agree": 4, "disagree": 0}, "on_each_pair's_order": {"agree": 4, "disagree": 2}, "mean_difference": -15.4, "mean_absolute_difference_as_percent_of_the_mean_size": 7.2, "mean_absolute_difference_in_changes_between_members_as_percent_of_their_mean_size": 27.4}, "ωB97M(2) against ωB97M-V": {"on_each_member's_sign": {"agree": 4, "disagree": 0}, "on_each_pair's_order": {"agree": 5, "disagree": 0, "too_close_to_tell": 1}, "mean_difference": 9.1, "mean_absolute_difference_as_percent_of_the_mean_size": 3.7, "mean_absolute_difference_in_changes_between_members_as_percent_of_their_mean_size": 3.4}, "CCSD(T) against ωB97M-V": {"on_each_member's_sign": {"agree": 4, "disagree": 0}, "on_each_pair's_order": {"agree": 6, "disagree": 0}, "mean_difference": 6.38, "mean_absolute_difference_as_percent_of_the_mean_size": 2.6, "mean_absolute_difference_in_changes_between_members_as_percent_of_their_mean_size": 4.6}}}, {"quantity": "the length of the bond that breaks, in Å", "methods_and_checks": ["Relaxed in PBE0-D3(BJ), in the DFT code. On 33 measured gas-phase bond lengths, PBE0-D3(BJ) is off by a mean of 0.009 Å (0.5%), and passes the marks that were set beforehand."], "members": [{"member": "Ge(NMe2)4", "PBE0-D3(BJ)": 1.831}, {"member": "Ge(NMe2)3", "PBE0-D3(BJ)": 1.858}, {"member": "Ge(NMe2)2", "PBE0-D3(BJ)": 1.842}, {"member": "Ge(NMe2)", "PBE0-D3(BJ)": 1.818}]}]}